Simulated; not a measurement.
{"property": "capture of carriers at a defect's level", "host": "wurtzite GaN", "formula": "GaN", "space_group": "P6_3mc", "defect": "Mg on a site of Ga next to a vacancy of Ga", "symbol": "Mg_Ga–v_Ga", "level": "(-1/-2)", "series": ["Capture at the levels of Mg_Ga–v_Ga in wurtzite GaN", "Capture at the (-1/-2) level of Mg_Ga in wurtzite GaN, alone and with a neighbouring defect", "Capture at the (-1/-2) level of v_Ga in wurtzite GaN, alone and with a neighbouring defect"], "method": "Every value is calculated by DFT, and not measured, in our plane-wave PAW DFT code. Each is under its method's name: the screened hybrid HSE06; DD-r²SCAN, which is r²SCAN with a share of 1/ε∞ = 0.184 of unscreened exact exchange; the middle-range hybrid HISS; or plain r²SCAN, whose gap is too narrow. The cell has 156 sites, on r²SCAN's lattice, with one mean-value k-point and smooth cutoffs centred on 480 eV (HSE06 and HISS) and 510 eV (DD-r²SCAN and r²SCAN). Each charge's start came from a search of many sites, shapes and spins in r²SCAN and HSE06, on an earlier build. HSE06 relaxed those starts. To find two states that a downhill path joins, one charge's structure is then given the other charge and relaxed. Each method relaxed both states at those spins, and followed each along the line through the minima, with closed shells kept unpolarised. Lower electronic states were searched for at both minima's structures, and not at the other points. The points take a looser SCF tolerance than the default, which moved a test's energy by under 0.2 meV. Where the carrier leaves its orbital on the defect, the difference of the two curves is extended as a straight line. Levels have Kumagai and Oba's correction (Phys. Rev. B 89, 195205), and count from that method's own band edges. The ions beyond the cell are added, as a second vibration that a point charge displaces, to the relaxation energies, Huang–Rhys factors, light, barriers and cross-sections. Cross-sections follow Alkauskas, Yan and Van de Walle (Phys. Rev. B 90, 075202), on each method's anharmonic curves. All take HSE06's electron–phonon coupling with the bands within 26 meV of the edge, uncorrected for the cell's charge, and a point charge's Sommerfeld factor at HSE06's harmonic mean mass. That analysis is by our own code. There is no spin–orbit coupling, dispersion term, vibrational entropy or narrowing of the gap by vibrations.", "lab_check": {"result": "This kind missed most of the marks that were set before it was compared with measurements. Only its levels passed. The figures are HSE06's, mostly for Si, Ge and GaN, and no gate oxide or silicon nitride was checked.", "levels": "Passed in HSE06 and DD-r²SCAN, and missed in the other two. 55 of 57 were found, and missed by 0.13 eV on average (10% of the gap), and by up to 0.67. DD-r²SCAN's missed by 0.13, HISS's by 0.18 and r²SCAN's by 0.28. Differences within a host missed by 0.14 eV, which is 90% of their mean size, though those over 0.2 eV had the right sign in 93% of pairs. The only three in oxides (Ga₂O₃ and ZnO) were all about 0.4 eV too shallow (34 to 71% of their depth). HSE06's gaps of GaN and AlN are 8% too narrow, and the other hybrids' 5 to 16% too wide. Oxides' gaps may be further off.", "relaxation_energies": "Missed. 20 were too large by 0.17 eV on average (53% of the measured mean), as an offset and not a factor, and the other hybrids' were larger still. In GaN about 0.07 eV of that comes from how the measured ones are defined. Changes within a host were good to 28%, and those over 0.1 eV had the right sign in 96% of pairs. Ten phonon energies were 37% too low, largely as they leave out the ions beyond the cell.", "light": "Missed. All 16 energies were too low, by 0.45 eV on average (17%; DD-r²SCAN's missed by 12% and HISS's by 11%) and by up to 1.3 in ZnO, though changes over 0.2 eV within a host all had the right sign. Ten widths in GaN were within 11% on average, but their order was unreliable.", "cross_sections": "Missed badly. 30 of 44 got a value. The 16 that release under three times their relaxation energy were off by a median factor of 10, and by up to 10⁵. The other 14 were off by a median factor of about 6,000, and by up to 10¹⁰ or more, nearly all too low, as were all 7 at attractive centres.", "barriers": "Missed. The cross-sections' own had a value for only 11, which missed by 0.02 eV on average, or as much as their size. Of the 16 classical barriers on the curves, 8 were under 0.1 eV, and the rest were 0.12 to 2.3 eV. So a high barrier or a small cross-section here doesn't show that the real capture is slow."}, "known_error": "A random sample, of 69 levels of 25 defects, was repeated in HSE06 in a cell about twice as large, at one k-point. In gaps over 2 eV the levels moved by 0.3% of the gap on average, the relaxation energies by 1.5% of their mean and the barriers by 5% of theirs. In narrower gaps those were 1.3%, 7% and 27%, the last mostly in a few cases. Cross-sections typically moved under twofold, but at worst by over 10⁵ (in Ge). By the later, fuller set of those repeats, about one in nine distances between the minima, and one in seven Huang–Rhys factors, moved by 10% or more. Searching 26 crossings in all coordinates changed their barriers by about 20% of their mean, and lowered 5 by over 0.1 eV. In a small cell, VASP's HSE06 repeated 172 sums of the two relaxation energies to 0.3% of their mean in the wider gaps, and to 0.5% in the narrower. In one more it ended in another electronic state, and was 55% higher. A barrier that rests on an extended curve is rough. Searching 61 defects again, with three times the random moves, found a lower state at 7 of their 183 stable charges (4%).", "definitions": "Q is the mass-weighted distance along the straight line from the higher charge's minimum (x = 0) to the lower's (x = 1). A charge's relaxation energy is its energy at the other's structure above its own minimum. Its phonon energy is from the cell's curvature along Q about that minimum, and its Huang–Rhys factor counts the phonons in its relaxation. A barrier on the curves is the least classical energy at which the two states meet, with the carrier at its band's edge. Tunnelling or a crossing off the line can make a real activation energy far lower, and a repulsive centre's field adds to it. Marcus's is (released − λ)²/4λ, for the mean relaxation energy λ, where the two are within twofold. A capture is inverted if it releases more than the final charge's relaxation energy. Light's energies are vertical ones, between the level and that band's edge. They're given where they lie in the gap and both charges keep the carrier on the defect, and don't show that it glows. A width is at half height, for a Gaussian. It takes one vibration along the line for all those in the cell, and so is narrower than they would give wherever soft and stiff ones both take part. A cross-section is for direct capture by many phonons alone, into one final structure, and is the coefficient over √(3kT/m), with the density-of-states mass. It leaves out capture through excited or hydrogen-like states, other vibrations, Auger capture and light, so a real one can be far larger. The carrier is taken to be in its band, though many oxides trap holes by themselves. A host's atom between the sites, with an empty site beside it, has sometimes just swung aside by about 1 Å, with its bonds whole. A small v is a vacancy.", "notes_with_values_in_HSE06_unless_they_name_another_method": ["Some of these results are doubtful; see the notes after them."], "band_gap_eV": {"HSE06": 3.21, "DD-r²SCAN": 3.69, "HISS": 4.06, "r²SCAN": 2.36}, "level_above_valence_band_eV": {"HSE06": 1.67, "DD-r²SCAN": 1.96, "HISS": 2.1, "r²SCAN": 1.24}, "distance_between_the_minima_u½Å": {"HSE06": 1.66, "DD-r²SCAN": 1.73, "HISS": 1.82, "r²SCAN": 1.28}, "longest_move_of_an_atom_Å": {"HSE06": 0.12, "DD-r²SCAN": 0.12, "HISS": 0.12, "r²SCAN": 0.07}, "part_of_each_relaxation_energy_from_ions_beyond_the_cell_eV": 0.14, "states": [{"charge": -1, "net_spin_μB": 3, "structure_in_HSE06": "One Mg lies on a 4-fold site of Ga, with 4 N at 2.01 to 2.06 Å. A 4-fold site of Ga is empty, 3.17 Å from the Mg.", "relaxation_energy_eV": {"HSE06": 0.46, "DD-r²SCAN": 0.52, "HISS": 0.68, "r²SCAN": 0.36}, "phonon_energy_meV": {"HSE06": 33, "DD-r²SCAN": 35, "HISS": 37, "r²SCAN": 33}, "Huang_Rhys_factor": {"HSE06": 11.0, "DD-r²SCAN": 12.0, "HISS": 16.0, "r²SCAN": 8.3}}, {"charge": -2, "net_spin_μB": 2, "structure_in_HSE06": "One Mg lies on a 4-fold site of Ga, with 4 N at 2.01 to 2.06 Å. A 4-fold site of Ga is empty, 3.18 Å from the Mg.", "relaxation_energy_eV": {"HSE06": 0.54, "DD-r²SCAN": 0.61, "HISS": 0.72, "r²SCAN": 0.38}, "phonon_energy_meV": {"HSE06": 37, "DD-r²SCAN": 37, "HISS": 39, "r²SCAN": 36}, "Huang_Rhys_factor": {"HSE06": 12.0, "DD-r²SCAN": 14.0, "HISS": 16.0, "r²SCAN": 8.2}}], "electron_capture": {"reaction": "Mg_Ga–v_Ga(-1) + e⁻ → Mg_Ga–v_Ga(-2)", "centre": "repulsive", "energy_released_eV": {"HSE06": 1.54, "DD-r²SCAN": 1.73, "HISS": 1.96, "r²SCAN": 1.12}, "barrier_rests_on_an_extended_curve_in": "HSE06, DD-r²SCAN, HISS and r²SCAN", "Marcus's_barrier_eV": {"HSE06": 0.54, "DD-r²SCAN": 0.6, "HISS": 0.56, "r²SCAN": 0.38}, "emitted_light_eV": {"HSE06": 1.0, "DD-r²SCAN": 1.12, "HISS": 1.23, "r²SCAN": 0.74}, "its_width_at_0_K_eV": {"HSE06": 0.36, "DD-r²SCAN": 0.39, "HISS": 0.44, "r²SCAN": 0.34}, "absorbed_light_that_frees_the_carrier_eV": {"HSE06": 2.0, "DD-r²SCAN": 2.25, "HISS": 2.64, "r²SCAN": 1.49}, "doubts_on_the_cross_section": "The coupling along the line is very weak, as it is where symmetry forbids it, so other vibrations, or a band just past the edge, may carry the capture.", "direct_multiphonon_cross_section_at_300_K_cm²": {"HSE06": 2.6e-23, "DD-r²SCAN": 1.2e-23, "HISS": 1.1e-23, "r²SCAN": 7.7e-22}, "its_range_among_the_hybrids_in_decades": 0.4, "in_HSE06": {"coupling_eV_per_u½Å": 0.0022, "coupling_taken_at": "Mg_Ga–v_Ga(-2)", "Sommerfeld_factor_at_300_K": 0.034, "coefficient_at_300_K_cm³_per_s": 6.7e-16, "cross_section_cm²": {"150 K": 2.6e-24, "450 K": 1.7e-22}, "its_activation_energy_near_300_K_eV": 0.11}}, "hole_capture": {"reaction": "Mg_Ga–v_Ga(-2) + h⁺ → Mg_Ga–v_Ga(-1)", "centre": "attractive", "energy_released_eV": {"HSE06": 1.67, "DD-r²SCAN": 1.96, "HISS": 2.1, "r²SCAN": 1.24}, "barrier_rests_on_an_extended_curve_in": "HISS and r²SCAN", "barrier_on_the_curves_eV": {"DD-r²SCAN": "not found, as too few points count"}, "Marcus's_barrier_eV": {"HSE06": 0.69, "DD-r²SCAN": 0.86, "HISS": 0.7, "r²SCAN": 0.51}, "emitted_light_eV": {"HSE06": 1.21, "DD-r²SCAN": 1.44, "HISS": 1.42, "r²SCAN": 0.88}, "its_width_at_0_K_eV": {"HSE06": 0.33, "DD-r²SCAN": 0.33, "HISS": 0.41, "r²SCAN": 0.33}, "absorbed_light_that_frees_the_carrier_eV": {"HSE06": 2.22, "DD-r²SCAN": 2.57, "HISS": 2.82, "r²SCAN": 1.62}, "doubts_on_the_cross_section": "In HSE06 the capture releases over three times its relaxation energy, where one vibration gives far too little, and other routes usually take over. An attractive centre often captures much faster through its hydrogen-like states.", "direct_multiphonon_cross_section_at_300_K_cm²": {"HSE06": 3.8e-21, "HISS": 1.2e-20, "r²SCAN": 6e-18}, "its_range_among_the_hybrids_in_decades": 0.5, "in_HSE06": {"coupling_eV_per_u½Å": 0.022, "coupling_taken_at": "Mg_Ga–v_Ga(-1)", "Sommerfeld_factor_at_300_K": 23.0, "coefficient_at_300_K_cm³_per_s": 3.8e-14, "cross_section_cm²": {"150 K": 3.2e-21, "450 K": 8.4e-21}, "its_activation_energy_near_300_K_eV": 0.03}}, "agreement_between_methods": {"the_level_lies": {"in the gap's upper half": "HSE06, DD-r²SCAN, HISS and r²SCAN"}, "the_lower_barrier_on_the_curves_is": {"the electron's": "HSE06, HISS and r²SCAN"}, "the_electron's_capture_is": {"inverted": "HSE06, DD-r²SCAN, HISS and r²SCAN"}, "the_hole's_capture_is": {"inverted": "HSE06, DD-r²SCAN, HISS and r²SCAN"}, "range_of_λ_among_the_hybrids_as_percent_of_its_mean": 34}, "atoms_in_HSE06": {"orbital_that_takes_the_carrier": "By Löwdin's projections at x = 0.5 and one k-point, which can make like atoms differ, it has 54% on N6 (mostly p) and 20% on N4 (mostly p), and 4% on the half of the atoms that is furthest from the defect.", "bonds_and_near_distances_that_change_most_Å_from_-1_to_-2": ["N7–N6 3.609 → 3.527", "N1–N6 3.514 → 3.438", "Ga2–N6 1.926 → 1.853", "Ga1–N6 1.932 → 1.866", "Ga3–N6 1.925 → 1.861", "N4–N1 3.380 → 3.435", "N8–Ga1 1.926 → 1.963", "Ga3–N10 1.954 → 1.990", "N9–Ga2 1.931 → 1.964"], "shortest_distances_between_a_vacancy's_neighbours_Å": ["N–N 3.38 → 3.43 (3.18 in the perfect crystal)", "N–N 3.45 → 3.42 (3.18 in the perfect crystal)", "N–N 3.51 → 3.44 (3.18 in the perfect crystal)", "N–N 3.48 → 3.53 (3.18 in the perfect crystal)", "N–N 3.61 → 3.53 (3.18 in the perfect crystal)", "N–N 3.60 → 3.64 (3.18 in the perfect crystal)"], "columns": "atom | place at x = 0, in Å from the defect's middle | move to x = 1, in Å | moments at x = 0 and 1, in μB | Bader charges likewise", "nearest_atoms": ["Mg1 | 0.82 -0.47 1.28 | 0.01 0.00 0.00 | 0.03 0.03 | 1.69 1.69", "N1 | -0.89 0.52 0.88 | 0.00 -0.01 0.03 | 0.75 0.76 | -1.33 -1.32", "N2 | 0.78 -2.39 0.65 | 0.00 0.00 0.00 | 0.00 0.00 | -1.81 -1.81", "N3 | 2.46 0.53 0.66 | 0.00 0.00 0.00 | 0.00 0.00 | -1.81 -1.81", "N4 | -2.48 -0.48 -1.93 | -0.03 -0.04 -0.01 | 0.20 0.05 | -1.58 -1.65", "N5 | 0.77 -0.45 3.34 | 0.00 0.00 0.00 | 0.02 0.02 | -1.79 -1.79", "N6 | -0.82 2.54 -1.99 | 0.02 -0.10 0.06 | 0.71 0.04 | -1.25 -1.65", "N7 | 1.00 -0.57 -1.99 | 0.02 -0.01 -0.01 | 0.73 0.75 | -1.24 -1.22", "Ga1 | -0.81 2.30 -3.91 | 0.00 0.01 0.11 | 0.03 0.00 | 1.70 1.68", "Ga2 | 0.82 3.24 -1.25 | -0.07 -0.02 -0.04 | 0.03 0.00 | 1.69 1.68", "Ga3 | -2.46 3.24 -1.26 | 0.09 -0.04 -0.03 | 0.02 0.00 | 1.70 1.69", "N8 | -0.81 0.47 -4.51 | 0.00 0.01 0.00 | 0.01 0.01 | -1.67 -1.68", "N9 | 2.38 2.32 -1.93 | 0.00 0.01 0.00 | 0.00 0.00 | -1.69 -1.69", "N10 | -2.42 5.08 -1.91 | -0.01 0.01 0.01 | 0.03 0.00 | -1.68 -1.69"]}, "curves_in_HSE06": {"columns": "x | Q in u½Å | the cell's energy in eV above its own minimum, of Mg_Ga–v_Ga(-1) | of Mg_Ga–v_Ga(-2). Brackets mark a point that the curve leaves out, as one charge's electrons are changing their state there or before it, and a dash one that wasn't obtained.", "points": ["-2.63 | -4.38 | 2.586 | –", "-1.92 | -3.19 | 1.392 | –", "-1.25 | -2.09 | 0.600 | –", "-0.63 | -1.04 | 0.149 | (0.727)", "0.00 | 0.00 | 0.000 | 0.398", "0.25 | 0.42 | 0.023 | 0.235", "0.50 | 0.83 | 0.088 | 0.107", "0.75 | 1.25 | 0.189 | 0.027", "1.00 | 1.66 | 0.318 | 0.000", "1.57 | 2.61 | 0.710 | 0.147", "2.14 | 3.56 | 1.321 | 0.606", "2.73 | 4.54 | (2.230) | 1.403", "3.35 | 5.56 | – | 2.601"]}, "host_crystal": {"primitive_cell_Å": ["3.1839 0.0000 0.0000", "-1.5920 2.7574 0.0000", "0.0000 0.0000 5.1846"], "supercell_matrix": [[3, -1, 1], [-2, -3, 2], [1, -2, -2]], "nearest_image_Å": 12.6, "means_over_directions_in_r²SCAN": {"optical_permittivity": 5.43, "static_permittivity": 9.95, "mean_longitudinal_optical_phonon_meV": 91}, "masses_of_one_band_and_valley_in_HSE06": {"electron": {"density_of_states": 0.2, "harmonic_mean": 0.2}, "hole": {"density_of_states": 1.4, "harmonic_mean": 0.51}}}, "notes_on_the_results": {"notes_with_values_in_HSE06_unless_they_name_another_method": ["In the search for starts Mg_Ga–v_Ga(-1) had another spin within 0.1 eV, so its spin is undecided.", "In the search for starts this pair at -2 lay above its separated parts at every Fermi level, so there it isn't bound, and would last only while they can't move.", "In HSE06 and DD-r²SCAN the carrier moves to other atoms on the way to the valence band, and the curves follow it. Its first orbital might give a lower barrier."]}, "run_times": ["HSE06 relaxation and search for lower electronic states in our DFT code, 3 runs (155 atoms): 25 to 31 s each on one H100.", "HSE06 in our DFT code: both charges' relaxations, the points of both curves, and the searches for lower electronic states (155 atoms): 214 s on one H100.", "HSE06 relaxation of the perfect supercell, and band edges in the primitive cell, in our DFT code (156 atoms): 19 s on one H200.", "HSE06 electron–phonon couplings with the band edges in our DFT code (155 atoms): 153 s on one H100.", "DD-r²SCAN in our DFT code: both charges' relaxations, the points of both curves, and the searches for lower electronic states (155 atoms): 288 s on one H100.", "DD-r²SCAN relaxation of the perfect supercell, and band edges in the primitive cell, in our DFT code (156 atoms): 17 s on one H200.", "HISS in our DFT code: both charges' relaxations, the points of both curves, and the searches for lower electronic states (155 atoms): 248 s on one H100.", "HISS relaxation of the perfect supercell, and band edges in the primitive cell, in our DFT code (156 atoms): 28 s on one H200.", "r²SCAN in our DFT code: both charges' relaxations, the points of both curves, and the searches for lower electronic states (155 atoms): 1,267 s on 32 vCPUs (AMD EPYC 9755).", "r²SCAN relaxation of the perfect supercell, and band edges in the primitive cell, in our DFT code (156 atoms): 12 s on one H200."]}